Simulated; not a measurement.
{"formula": "CsLiThO3", "space_group": "Cmcm", "property": "electric field gradients and quadrupole couplings", "method": {"name": "r²SCAN", "program": "dft", "known_error": "In our tests on 74 crystals, 83 quadrupole couplings of various elements lay typically 10% from the measured ones, and within 25% four times in five, though small ones can be far off."}, "notes": ["The gradients are for atoms at rest. Vzz is the tensor's principal value of largest size. A coupling is the size of eQVzz/h, for the isotope's tabulated quadrupole moment Q (Stone, IAEA, INDC(NDS)-0833, 2021). A site's number counts its element's sites in the structure's order.", "Spin–orbit coupling is left out, which can move the gradients at and beside Th. In our tests it moved some heavy elements' by next to nothing, and Bi's in Bi₂Se₃ by over half.", "We haven't compared a gradient at Th with measurement, so the known error doesn't cover it.", "The remaining notes are on the crystal's structure and ground state.", "The gap in r²SCAN is typically 20 to 30% too narrow, by our tests.", "With spin–orbit coupling a gap in r²SCAN is usually too narrow, so it needn't be nearer the real one than the gap without."], "caution": "Some of these results are doubtful; see the notes after them.", "structure": {"cell": {"a": 3.695, "b": 13.093, "c": 9.238}, "sites": [["Cs", "4c", 0, 0.2646, 0.25], ["Li", "4c", 0, 0.5454, 0.25], ["Th", "4a", 0, 0, 0], ["O", "4c", 0, 0.9693, 0.25], ["O", "8f", 0, 0.399, 0.5577]], "relaxed_in": "r²SCAN", "starting_structure": "a calculated one from the Alexandria database"}, "values": {"sites": {"Cs": {"Vzz_1e21_V_per_m2": 8.77, "asymmetry": 0.36, "isotope": "133Cs", "quadrupole_coupling_size_MHz": 0.727, "highest_NQR_line_MHz": 0.154}, "Li": {"Vzz_1e21_V_per_m2": -0.182, "asymmetry": 0.61, "Vzz_axis": "along c", "isotope": "7Li", "quadrupole_coupling_size_MHz": 0.176, "highest_NQR_line_MHz": 0.094}, "Th": {"Vzz_1e21_V_per_m2": 63.2, "asymmetry": 0.44, "isotope": "229Th", "quadrupole_coupling_size_MHz": 4755, "highest_NQR_line_MHz": 1377}, "O1": {"Vzz_1e21_V_per_m2": -2.66, "asymmetry": 0.02, "isotope": "17O", "quadrupole_coupling_size_MHz": 1.65, "highest_NQR_line_MHz": 0.493}, "O2": {"Vzz_1e21_V_per_m2": 1.37, "asymmetry": 0.81, "isotope": "17O", "quadrupole_coupling_size_MHz": 0.85, "highest_NQR_line_MHz": 0.232}}}, "ground_state": {"method": "r²SCAN", "program": "dft", "energy_above_hull_meV_per_atom": 10, "magnetic_order": "none"}, "notes_on_the_results": {"notes": ["Where the asymmetry is near 1, Vzz's sign and axis say little."]}, "run_times": {"this_property": ["r²SCAN single point with electric field gradients (12 atoms, 160 k-points): 36 s on 4 vCPUs (Intel Xeon)."]}}